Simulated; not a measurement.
{"formula": "Sc6Co5Zn", "space_group": "Immm", "property": "magnetocrystalline anisotropy and orbital moments", "method": {"name": "r²SCAN with spin–orbit coupling, in the projected form, by second variation, summed by tetrahedra", "program": "dft", "known_error": "On 20 ferromagnetic metals in our tests, given their measured structures and orders, it had the measured easy direction for 16 and the anisotropy constant within a factor of two for 10, but another order can reverse its sign. r²SCAN has no unique form for spins that can tilt. On 60 random magnets with small cells, in the DFT code but with smearing, older PAW data and coarser k-meshes, the spin–orbit part in its multicollinear form, which we trust less, differed from the projected form's by a median of 21%, and had the other sign for 6. In the projected form, second variation came within 10% of self-consistent runs for 56 of the 58 of those that had both."}, "notes": ["The anisotropy is for 0 K, and includes the dipolar energy. We haven't tested the orbital moments against measurements.", "An element's sites are numbered as they come in the structure.", "The remaining notes are on the crystal's structure and ground state.", "r²SCAN puts the magnetic metals Cr, Fe and Co too low in energy beside many of their compounds, so one that has been made can seem unstable, most of all where that element is among its competing phases.", "r²SCAN can give a metal moments that are too large, or that the real one lacks, and can choose the wrong order."], "structure": {"cell": {"a": 4.503, "b": 6.409, "c": 13.467}, "sites": [["Sc", "4g", 0, 0.2354, 0], ["Sc", "8l", 0, 0.2573, 0.3285], ["Co", "2b", 0, 0.5, 0.5], ["Co", "4i", 0, 0, 0.1664], ["Co", "4j", 0.5, 0, 0.3361], ["Zn", "2c", 0.5, 0.5, 0]], "relaxed_in": "r²SCAN", "starting_structure": "a calculated one from the Alexandria database"}, "values": {"anisotropy_constant_MJ_per_m3": 0.025, "anisotropy_energy_meV_per_magnetic_atom": 0.0061, "easy_axis": "a", "hard_axis": "b", "direction_is_clear_of_the_k_point_error": true, "spin_magnetisation_T": 0.15, "orbital_moments_μB": {"spins along a": {"Sc1": -0.007, "Sc2": -0.008, "Co1": 0.051, "Co2": 0.048, "Co3": 0.051}, "spins along c": {"Sc1": -0.006, "Sc2": -0.008, "Co1": 0.05, "Co2": 0.046, "Co3": 0.051}}}, "ground_state": {"method": "r²SCAN", "program": "dft", "energy_above_hull_meV_per_atom": 17, "magnetic_order": "ferromagnetic"}, "notes_on_the_results": {"notes": ["Spin–orbit coupling is added to the collinear state by second variation. In r²SCAN the spin moments within atomic spheres are Sc1 −0.29, Sc2 −0.31, Co1 1.33, Co2 1.32, Co3 1.39, Zn −0.09 μB. The magnetic atoms are taken to be those of Co1, Co2 and Co3.", "The easiest direction is a. Spins along c cost 0.0061 meV per magnetic atom more, and along b, the hardest, 0.0147. The barrier between the first two is K = 0.0252 MJ/m³, to within about 0.0044 from the k-points and how they are summed.", "In meV per magnetic atom, the energy along c less that along a is made of +0.0065 from spin–orbit coupling in second variation with smearing, −0.0005 from removing the smearing and +0.0002 from the dipolar fields between the atoms (without a sample's shape). Half the change in each element's spin–orbit energy is Sc −0.0006, Co +0.0062, Zn +0.0009. That splits what two elements cause together equally between them, and would add up to the first part if second order were exact.", "Orbital moments are means over a site's atoms, projected on orthogonalised (Löwdin) atomic orbitals, in second variation, and positive where parallel to the atom's spin.", "The anisotropy field 2|K|/M would be 0.43 T and the hardness 1.20, but no field, magnetic hardness or energy product is given as a value where μ₀M is under 0.2 T.", "The dipolar part is summed over the spin density of the run without spin–orbit coupling. It leaves out each atom's field on itself, taking an atom to be all the points that lie nearest to it.", "In its projected form, r²SCAN sees the spin density only along the direction that is being tested, so a tilt of the spins away from that direction has no exchange field.", "The finest k-mesh has 1,944 points. The directions' energies are summed on it by tetrahedra, which have no smearing but converge more slowly with the k-mesh. The density, the spin and orbital moments and the elements' shares have a Gaussian smearing of 0.1 eV. The PAW data and the cutoff, of 561 eV, are the defaults of the DFT code."]}, "run_times": {"this_property": ["r²SCAN single point (12 atoms, 243 k-points, spin-polarised): 47 s on 4 vCPUs (Intel Xeon).", "NumPy and SciPy, dipolar sum over the spin density: 8 s on 4 vCPUs (Intel Xeon).", "r²SCAN single point with force-theorem magnetic anisotropy, continued from the converged state (12 atoms, 243 k-points, 1,944-point k-mesh for the non-self-consistent bands, spin-polarised): 5.9 min on 4 vCPUs (Intel Xeon).", "Together these used 27 vCPU-minutes."]}}